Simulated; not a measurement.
{"subject": "Diffusion of one Ru adatom on bare monoclinic ZrO₂(-111)", "series": ["Adatoms on bare monoclinic ZrO₂(-111), in which the adatom changes", "Ru adatoms on bare faces of compounds and semiconductors, in which the substrate changes"], "substrate": "The cell has Zr₃₆O₇₂ and one adatom, in 11.97 × 12.18 Å at 114°, and is 24.3 Å high. The slab was cut from the bulk crystal, with 3 trilayers, of which the lowest is held. Its back is bare. Its lattice constants are r²SCAN+rVV10's. The clean slab was relaxed in each semilocal method, also from one random shake, which found nothing lower by over 0.02 eV.", "method": {"r²SCAN+rVV10": "Plane-wave PAW in the DFT code, with a cutoff of 570 eV (the middle of a smooth one), 2 × 2 k-points centred on Γ, Gaussian smearing of 0.01 eV extrapolated to zero, and a dipole correction. Spin is collinear, with a free moment. Each site and saddle is converged to 0.03 eV/Å on DFT's own forces, and each saddle's DFT curvature along its path is negative or nearly zero, unless a doubt says otherwise. Forces had an SCF tolerance of 1e-6 eV an atom, which is looser than the default. Each energy had the default, and the program's search for lower electronic states.", "rev-vdW-DF2": "Converged in the same way in the same cell, with a cutoff of 510 eV. r²SCAN+rVV10's points didn't give its barriers, so it had a search of its own, from those paths.", "PBEsol": "Converged in the same way in the same cell, with a cutoff of 510 eV. r²SCAN+rVV10's points didn't give its barriers, so it had a search of its own, from those paths.", "HSE06+D3(BJ)": "Single points on r²SCAN+rVV10's structures, at 510 eV, with the search for lower electronic states. D3 has its published weights, under which its coefficients can jump along a path, so the barriers are HSE06's without it. Only each route's highest saddle was repeated.", "search": "The learned potential PET-MAD-S v1.6.0, corrected to this case's 262 r²SCAN+rVV10 points, proposed the structures. From 30 unlike places it found 10 sites and traced 18 paths between sites. Exchange with the surface's atoms isn't covered. Every energy here is DFT's, but which sites a saddle joins, and the stability of each point in other directions, rest on that corrected potential. One more round let routes stop at minima beneath the surface that lie above the lowest site, and gave no clearly lower route on the corrected potential.", "left_out": "The energies have no zero-point or thermal part, and no spin–orbit coupling. The cell is neutral, and the surface has no defects but those named."}, "known_errors": ["Against 87 measured barriers on flat faces, mostly of metals, r²SCAN+rVV10's median error is 26% (0.08 eV), more often too high than too low, which misses our mark of 20%. Between cases that share an adatom or a substrate and differ by over 0.1 eV, it has the right order in 169 of 186 pairs, with a mean error of 47% of the mean difference. The measurements have errors too, and those of different laboratories sometimes differ severalfold. Only 9 of them aren't on metals (Ge(001), Si(001), TiO2(110), graphene), and there the median error is 31% (0.09 eV), or 26% in PBEsol.", "Against 26 measured adsorption energies of metal atoms, nearly all on metals, r²SCAN+rVV10's median error is 26% (0.53 eV; always guessing the measured median gives 15%), and it binds too strongly in 21. That misses our mark of 10%.", "A harder search from other starts, begun on another potential, was made for 19 random cases of this sort (4 slower ones, on the less symmetric faces above all, had not ended, and may do worse). It changed 1 of 18 barriers by over 0.03 eV (+0.12 eV), and 3 more had a value in only one of the searches. Rearranged structures are only met by chance, and it met one over 0.1 eV below the usual search's lowest in 4 of those cases. In one its lowest site was 0.1 eV (3%) lower.", "Thicker or wider slabs of this sort weren't tried with an adatom."], "meanings": "An adsorption energy is from the clean slab and the free atom, and is negative where the atom binds. A barrier for hopping is the highest saddle on the lowest route that was found from the adatom's lowest site to a copy of it, less that site's energy. A structure counts as rearranged, and not as a site, if an atom of the slab has left its place, or if the adatom lies over 2 Å below where it would touch the slab from above (by covalent radii).", "doubts": ["Some of these results are doubtful; see the notes after them."], "energies_eV": {"barrier for hopping, in the easiest direction": {"PBEsol": 1.457}, "adsorption energy": {"rev-vdW-DF2": -3.224, "PBEsol": -3.778}, "adsorption energy in the rearranged structure": {"r²SCAN+rVV10": -3.303}}, "not_found": ["The barrier for hopping in the easiest direction isn't given in rev-vdW-DF2, as rev-vdW-DF2's lowest route runs below the site from which it starts, by 0.13 eV on the corrected potential, so the atom may be trapped on the way. That route's top lies 1.23 eV above the site.", "The barrier for hopping in the easiest direction isn't given in r²SCAN+rVV10, as its search traced no route from its lowest known site. ", "The barrier for hopping in the easiest direction isn't given in HSE06, as it only repeated a site that isn't r²SCAN+rVV10's lowest.", "The adsorption energy isn't given in r²SCAN+rVV10, as a site from another search is lower.", "The adsorption energy isn't given in HSE06+D3(BJ), as it only repeated a site that isn't r²SCAN+rVV10's lowest."], "agreement_between_methods": ["The adsorption energy spans 0.554 eV among these 2 methods, or 16% of their mean size.", "The separate search in PBEsol found the directions unlike, with a barrier of 1.494 eV in any but the easiest.", "They agree on the sign of each energy that more than one of them gives."], "sites_and_saddles_in_r²SCAN+rVV10": {"lowest site": {"nearest_neighbours_A": "1 O at 2.01, 1 O at 2.07, 1 O at 2.39, 1 Zr at 2.54, 1 Zr at 2.72, 1 Zr at 2.75", "height_over_the_clean_slab's_outermost_atom_A": 0.22, "most_displaced_atom_of_the_slab": "O, by 0.66 Å", "adatom's_Bader_charge_e": 0.19, "adatom's_Hirshfeld_moment_muB": 0.0, "highest_filled_and_lowest_empty_level_at_the_sampled_k_points_from_the_vacuum_eV": {"r²SCAN+rVV10": [-4.52, -2.82], "HSE06+D3(BJ)": [-5.16, -2.18]}, "atoms_around_the_adatom_A": "Ru 0.00 0.00 0.00; O -0.07 -0.02 -2.00; O 0.10 2.06 -0.18; O -0.60 -2.18 -0.78; Zr -2.04 -0.63 -1.39; Zr 1.37 1.55 -1.76; Zr 1.25 -1.85 -1.61; O -2.64 1.48 -0.75; O 2.48 -0.30 -2.38; O 3.19 1.51 -0.68; Zr -1.37 3.26 -1.15; O -0.34 2.69 -2.73; O -3.16 -2.27 -0.72; O 3.17 -2.32 -0.80; O -2.04 -1.18 -3.39"}, "saddle of the hop, whose barrier isn't given": {"nearest_neighbours_A": "1 O at 1.90, 1 Zr at 2.77, 1 Zr at 3.24", "height_over_the_clean_slab's_outermost_atom_A": 1.06, "most_displaced_atom_of_the_slab": "O, by 0.21 Å", "adatom's_Bader_charge_e": 0.07, "adatom's_Hirshfeld_moment_muB": 1.9, "cell's_moment_muB": 2.0, "highest_filled_and_lowest_empty_level_at_the_sampled_k_points_from_the_vacuum_eV": {"r²SCAN+rVV10": [-4.65, -3.26], "HSE06+D3(BJ)": [-5.07, -2.62]}, "adatom's_rough_share_of_the_motion_along_the_path": 0.83, "atoms_around_the_adatom_A": "Ru 0.00 0.00 0.00; O 0.92 0.18 -1.65; Zr -1.20 0.61 -2.42; Zr 1.35 -1.96 -2.20; O -0.69 -1.40 -2.98; Zr 2.00 2.18 -1.96; O -3.12 0.08 -2.01; O 0.13 -3.49 -1.50; O 0.07 2.16 -3.16; O 3.50 1.25 -1.06; O -2.85 -2.48 -1.05; O -2.33 2.42 -2.27"}, "other site 1": {"nearest_neighbours_A": "1 O at 2.13, 1 O at 2.18, 1 O at 2.34, 1 Zr at 2.56, 1 O at 2.77, 1 Zr at 2.80, 1 Zr at 3.00", "height_over_the_clean_slab's_outermost_atom_A": 0.36, "most_displaced_atom_of_the_slab": "O, by 0.42 Å", "adatom's_Bader_charge_e": 0.3, "adatom's_Hirshfeld_moment_muB": 1.89, "cell's_moment_muB": 2.0, "highest_filled_and_lowest_empty_level_at_the_sampled_k_points_from_the_vacuum_eV": {"r²SCAN+rVV10": [-4.45, -3.25]}, "atoms_around_the_adatom_A": "Ru 0.00 0.00 0.00; O -1.79 -1.11 -0.30; O 1.54 1.36 -0.75; O 0.19 -0.29 -2.31; Zr -0.36 1.81 -1.77; O 1.04 -2.43 -0.85; Zr 2.24 -0.79 -1.48; Zr -0.83 -2.23 -1.83; O -2.35 1.19 -1.68; Zr -3.51 -0.45 -1.27; O -2.61 -1.41 -2.80; O -1.46 3.56 -1.42"}, "rearranged structure": {"nearest_neighbours_A": "1 O at 1.88, 1 O at 2.05, 1 Zr at 2.60, 1 Zr at 2.83", "height_over_the_clean_slab's_outermost_atom_A": 0.49, "most_displaced_atom_of_the_slab": "O, by 1.63 Å, with its neighbours 1 Ru at 1.88, 1 Zr at 1.97 Å", "adatom's_Bader_charge_e": 0.16, "adatom's_Hirshfeld_moment_muB": 1.7, "cell's_moment_muB": 2.0, "highest_filled_and_lowest_empty_level_at_the_sampled_k_points_from_the_vacuum_eV": {"r²SCAN+rVV10": [-5.41, -3.4]}, "atoms_around_the_adatom_A": "Ru 0.00 0.00 0.00; O -1.88 0.02 0.07; O 1.86 0.71 -0.49; Zr 0.55 2.01 -1.55; Zr -0.02 -2.31 -1.64; O 1.98 -1.65 -1.77; Zr -2.65 0.31 -1.72; O -1.33 1.80 -2.56; O -2.02 -1.65 -2.35; O 1.58 1.14 -3.05; Zr 3.16 0.03 -1.98; O -0.60 3.78 -1.00; O -1.27 -3.82 -0.93"}}, "in_the_other_searches": {"rev-vdW-DF2": {"lowest site": {"nearest_neighbours_A": "1 O at 2.00, 1 O at 2.17, 1 O at 2.23, 1 Zr at 2.55, 1 Zr at 2.62", "size_of_the_adatom's_moment_muB": 1.59}, "saddle of the easiest hop": {"nearest_neighbours_A": "1 O at 1.92, 1 Zr at 2.68", "size_of_the_adatom's_moment_muB": 1.85}}, "PBEsol": {"lowest site": {"nearest_neighbours_A": "1 O at 1.98, 1 O at 2.14, 1 O at 2.18, 1 Zr at 2.53, 1 Zr at 2.60", "size_of_the_adatom's_moment_muB": 1.55}, "saddle of the easiest hop": {"nearest_neighbours_A": "1 O at 2.03, 1 O at 2.33, 1 Zr at 2.57", "size_of_the_adatom's_moment_muB": 1.86}}}, "clean_surface": {"band_edges_on_a_Γ_centred_2x2_mesh_from_the_vacuum_eV": {"r²SCAN+rVV10": [-6.85, -2.73], "HSE06+D3(BJ)": [-7.54, -2.34]}, "the_same_at_the_k_points_of_the_adatom's_runs,_which_can_miss_the_edges": {"r²SCAN+rVV10": [-6.85, -2.73], "HSE06+D3(BJ)": [-7.54, -2.34]}}, "free_atom": {"moment_muB": {"r²SCAN+rVV10": 4.0, "rev-vdW-DF2": 4.0, "PBEsol": 4.0, "HSE06+D3(BJ)": 4.0}}, "notes_on_the_results": {"doubts": ["The search in r²SCAN+rVV10 and PBEsol ended with a site or path that DFT hadn't converged and that might change a barrier.", "In r²SCAN+rVV10 the routes are those of an earlier round of the search. The last round's corrected potential lost one of them, or put its site or top at a point that DFT hadn't converged, within 0.1 eV.", "PBEsol converged on a lower saddle than the one given, which the search's last paths don't include, so it may have missed a lower route.", "The search met a structure in which the atom has gone beneath the surface, or displaced or reacted with its atoms, and which is 0.66 eV lower in r²SCAN+rVV10, 0.36 eV lower in rev-vdW-DF2 and 0.32 eV lower in PBEsol. So any barriers are those of a metastable adatom, and the barrier to that structure, which wasn't calculated, may be lower.", "In r²SCAN+rVV10, rev-vdW-DF2 and PBEsol a path between sites that is lower than the hop leads down into a rearranged structure, on the corrected potential. It wasn't counted as a hop, so the atom may well sink or react before it hops, and no rates are given.", "At the lowest site the atom lies within the top layers, with six or more of their atoms around it, so it is no ordinary adatom.", "For the lowest site, the program warned in HSE06+D3(BJ) that D3's coefficients switch near this geometry, which affects the adsorption energy.", "In r²SCAN+rVV10 and HSE06+D3(BJ) the spin differs between a site and its saddle. The barrier assumes that it changes freely, and a crossing of the two states elsewhere on the path could lie higher.", "The methods give the adatom unlike spins at its lowest site, with 0.0 μB in r²SCAN+rVV10, 1.6 μB in rev-vdW-DF2, 1.6 μB in PBEsol and 0.0 μB in HSE06+D3(BJ)."]}, "run_times": ["r²SCAN+rVV10 relaxation of a clean slab (108 atoms): 218 s on 16 vCPUs (AMD EPYC).", "search for sites and paths on the learned potential PET-MAD-S v1.6.0 (109 atoms): 6,881 s on 16 vCPUs (AMD EPYC).", "r²SCAN+rVV10 single points that steer the search in the DFT code, 39 runs (109 atoms): 234 to 1,230 s each on 16 vCPUs (AMD EPYC, Intel Xeon, Intel Xeon Platinum 8488C).", "search for sites and paths on the learned potential PET-MAD-S v1.6.0, corrected to the DFT points so far, 32 runs (109 atoms): 3,093 to 21,404 s each on 16 vCPUs (AMD EPYC, Intel Xeon).", "r²SCAN+rVV10 points that settle a minimum, and its search for lower states, in the DFT code, 5 runs (109 atoms): 1,057 to 7,384 s each on 16 vCPUs (AMD EPYC, Intel Xeon, Intel Xeon 6975P-C).", "r²SCAN+rVV10 points that settle a saddle, and its search for lower states, in the DFT code, 23 runs (109 atoms): 419 to 6,909 s each on 16 vCPUs (AMD EPYC, AMD EPYC 9755, Intel Xeon, Intel Xeon 6975P-C).", "r²SCAN+rVV10 single point of a clean slab, with the search for lower states, in the DFT code (108 atoms): 150 s on 16 vCPUs (AMD EPYC).", "r²SCAN+rVV10 states of a free atom in the DFT code (1 atoms): 60 s on 8 vCPUs (AMD EPYC).", "r²SCAN+rVV10 single point of a clean slab, for its band edges, in the DFT code (108 atoms): 8 s on one H200.", "r²SCAN+rVV10 single points for the adatom's vibrations in the DFT code, 3 runs (109 atoms): 338 to 1,414 s each on 16 vCPUs (AMD EPYC 9755, Intel Xeon 6975P-C).", "rev-vdW-DF2 relaxation of a clean slab, 2 runs (108 atoms): 67 to 206 s each on 16 vCPUs (AMD EPYC).", "rev-vdW-DF2 single point of a clean slab, with the search for lower states, in the DFT code (108 atoms): 173 s on 16 vCPUs (AMD EPYC).", "rev-vdW-DF2 states of a free atom in the DFT code (1 atoms): 30 s on 8 vCPUs (AMD EPYC).", "rev-vdW-DF2 points that settle a saddle, and its search for lower states, in the DFT code, 4 runs (109 atoms): 746 to 2,070 s each on 16 vCPUs (AMD EPYC 9755, Intel Xeon 6975P-C, Intel Xeon Platinum 8124M).", "rev-vdW-DF2 points that settle a minimum, and its search for lower states, in the DFT code, 2 runs (109 atoms): 557 to 984 s each on 16 vCPUs (AMD EPYC 9755).", "rev-vdW-DF2 single points that steer the search in the DFT code, 26 runs (109 atoms): 15 to 67 s each on one H100.", "rev-vdW-DF2 points that settle a saddle, and its search for lower states, in the DFT code, 18 runs (109 atoms): 45 to 156 s each on one H100.", "rev-vdW-DF2 points that settle a minimum, and its search for lower states, in the DFT code, 2 runs (109 atoms): 55 to 64 s each on one H100.", "PBEsol relaxation of a clean slab, 2 runs (108 atoms): 64 to 181 s each on 16 vCPUs (AMD EPYC).", "PBEsol single point of a clean slab, with the search for lower states, in the DFT code (108 atoms): 227 s on 16 vCPUs (Intel Xeon).", "PBEsol states of a free atom in the DFT code (1 atoms): 14 s on 8 vCPUs (AMD EPYC).", "PBEsol points that settle a saddle, and its search for lower states, in the DFT code, 4 runs (109 atoms): 678 to 1,654 s each on 16 vCPUs (AMD EPYC 9755, Intel Xeon 6975P-C).", "PBEsol points that settle a minimum, and its search for lower states, in the DFT code, 2 runs (109 atoms): 579 to 700 s each on 16 vCPUs (Intel Xeon 6975P-C, Intel Xeon Platinum 8488C).", "PBEsol single points that steer the search in the DFT code, 31 runs (109 atoms): 12 to 45 s each on one H100.", "PBEsol points that settle a saddle, and its search for lower states, in the DFT code, 16 runs (109 atoms): 53 to 156 s each on one H100.", "PBEsol points that settle a minimum, and its search for lower states, in the DFT code, 3 runs (109 atoms): 57 to 74 s each on one H100.", "HSE06+D3(BJ) single point of a clean slab, with the search for lower states, in the DFT code (108 atoms): 49 s on one H200.", "HSE06+D3(BJ) states of a free atom in the DFT code (1 atoms): 48 s on 8 vCPUs (AMD EPYC).", "HSE06+D3(BJ) single point of a clean slab, for its band edges, in the DFT code (108 atoms): 12 s on one H200.", "HSE06+D3(BJ) single points, with the search for lower states, in the DFT code (109 atoms): 313 s on one H100.", "r²SCAN+rVV10 points that settle a minimum, and its search for lower states, in the DFT code (109 atoms): 42 s on one H100."]}